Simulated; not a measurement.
{"series": "H in the O vacancy → the vacancy + H on a nearby anion, in a cell of charge +1, at the vacancy that O83 leaves in a stack of amorphous HfO₂ on amorphous SiO₂, and in stacks of the same bonding, by the share of Zr among Hf and Zr", "what_changes": "the share of Zr among Hf and Zr", "about": "These values are gathered from the members' own records, and the series may have further members that aren't given here. A pair of members is compared in the methods that have both. The methods disagree on it if two put it in opposite orders, each by more than any stated margin, and it's otherwise too close to tell if one is within that margin. Signs are counted likewise. A percentage is null where the mean size is within the margin. Agreement between methods doesn't show that they're right.", "quantities": [{"quantity": "the barrier from the start, in eV", "methods_and_checks": ["Plane-wave PAW DFT, with waves that fade out about a cutoff of 510 eV and end at 561, the one k-point (¼, ¼, ¼) and 0.01 eV of Gaussian smearing. A learned potential proposed each route, and r²SCAN and HSE06 each relaxed its ends and its elastic band, unless a member's note says otherwise. The other hybrids are single points on HSE06's path, and the other functionals on r²SCAN's. Each member has its own lowest route, so the partner atoms can differ, as well as what the series changes. A route has a start and an end. Each is this route's own local minimum, with the reactants or the products side by side, and their lowest form can lie well under it. Against 10 measured activation energies of H₂'s reaction with dangling bonds and of the H's loss, with zero-point terms, HSE06 was 0.35 eV off on average (16% of their size). That missed our marks, but beat predicting no change between like cases. The others' mean misses were: HISS 0.36 eV (17%), r²SCAN 0.39 eV (18%). At the Si and Ge of a channel, its barriers counted from H₂ in the gas were on average 0.33 eV too low (21%), and its energies to free an H atom 0.48 eV too high (18%). Some of the measured barriers count from H₂ dissolved in the oxide, which could move that first error by 0.1 eV (6%) either way. Those are all in Si, SiGe, SiC or SiO₂, and no other material's, passivant's or step's energy was checked."], "members": [{"member": "0%: a vacancy of O, with amorphous HfO₂", "HSE06": 1.12, "HISS": 1.28, "r²SCAN": 1.16}, {"member": "50%: a vacancy of O, with amorphous Hf₀.₅Zr₀.₅O₂", "HSE06": 1.1, "HISS": 1.26, "r²SCAN": 1.13}, {"member": "100%: a vacancy of O, with amorphous ZrO₂", "HSE06": 1.08, "HISS": 1.23, "r²SCAN": 1.1}], "agreement": {"margin": 0.05, "all methods": {"on_each_member's_sign": {"agree": 3, "disagree": 0}, "on_each_pair's_order": {"agree": 0, "disagree": 0, "too_close_to_tell": 3}}, "HISS against HSE06": {"on_each_member's_sign": {"agree": 3, "disagree": 0}, "on_each_pair's_order": {"agree": 0, "disagree": 0, "too_close_to_tell": 3}, "mean_difference": 0.157, "mean_absolute_difference_as_percent_of_the_mean_size": 14.2, "mean_absolute_difference_in_changes_between_members_as_percent_of_their_mean_size": null}, "r²SCAN against HSE06": {"on_each_member's_sign": {"agree": 3, "disagree": 0}, "on_each_pair's_order": {"agree": 0, "disagree": 0, "too_close_to_tell": 3}, "mean_difference": 0.03, "mean_absolute_difference_as_percent_of_the_mean_size": 2.7, "mean_absolute_difference_in_changes_between_members_as_percent_of_their_mean_size": null}}}, {"quantity": "the reverse barrier, in eV", "methods_and_checks": ["Plane-wave PAW DFT, with waves that fade out about a cutoff of 510 eV and end at 561, the one k-point (¼, ¼, ¼) and 0.01 eV of Gaussian smearing. A learned potential proposed each route, and r²SCAN and HSE06 each relaxed its ends and its elastic band, unless a member's note says otherwise. The other hybrids are single points on HSE06's path, and the other functionals on r²SCAN's. Each member has its own lowest route, so the partner atoms can differ, as well as what the series changes. A route has a start and an end. Each is this route's own local minimum, with the reactants or the products side by side, and their lowest form can lie well under it. Against 10 measured activation energies of H₂'s reaction with dangling bonds and of the H's loss, with zero-point terms, HSE06 was 0.35 eV off on average (16% of their size). That missed our marks, but beat predicting no change between like cases. The others' mean misses were: HISS 0.36 eV (17%), r²SCAN 0.39 eV (18%). At the Si and Ge of a channel, its barriers counted from H₂ in the gas were on average 0.33 eV too low (21%), and its energies to free an H atom 0.48 eV too high (18%). Some of the measured barriers count from H₂ dissolved in the oxide, which could move that first error by 0.1 eV (6%) either way. Those are all in Si, SiGe, SiC or SiO₂, and no other material's, passivant's or step's energy was checked."], "members": [{"member": "0%: a vacancy of O, with amorphous HfO₂", "HSE06": 1.79, "HISS": 1.93, "r²SCAN": 1.68}, {"member": "50%: a vacancy of O, with amorphous Hf₀.₅Zr₀.₅O₂", "HSE06": 1.79, "HISS": 1.94, "r²SCAN": 1.73}, {"member": "100%: a vacancy of O, with amorphous ZrO₂", "HSE06": 1.71, "HISS": 1.87, "r²SCAN": 1.65}], "agreement": {"margin": 0.05, "all methods": {"on_each_member's_sign": {"agree": 3, "disagree": 0}, "on_each_pair's_order": {"agree": 1, "disagree": 0, "too_close_to_tell": 2}}, "HISS against HSE06": {"on_each_member's_sign": {"agree": 3, "disagree": 0}, "on_each_pair's_order": {"agree": 2, "disagree": 0, "too_close_to_tell": 1}, "mean_difference": 0.15, "mean_absolute_difference_as_percent_of_the_mean_size": 8.5, "mean_absolute_difference_in_changes_between_members_as_percent_of_their_mean_size": 25.0}, "r²SCAN against HSE06": {"on_each_member's_sign": {"agree": 3, "disagree": 0}, "on_each_pair's_order": {"agree": 1, "disagree": 0, "too_close_to_tell": 2}, "mean_difference": -0.0767, "mean_absolute_difference_as_percent_of_the_mean_size": 4.3, "mean_absolute_difference_in_changes_between_members_as_percent_of_their_mean_size": 62.5}}}, {"quantity": "the reaction energy, in eV", "methods_and_checks": ["Plane-wave PAW DFT, with waves that fade out about a cutoff of 510 eV and end at 561, the one k-point (¼, ¼, ¼) and 0.01 eV of Gaussian smearing. A learned potential proposed each route, and r²SCAN and HSE06 each relaxed its ends and its elastic band, unless a member's note says otherwise. The other hybrids are single points on HSE06's path, and the other functionals on r²SCAN's. Each member has its own lowest route, so the partner atoms can differ, as well as what the series changes. A route has a start and an end. Each is this route's own local minimum, with the reactants or the products side by side, and their lowest form can lie well under it. Against 10 measured activation energies of H₂'s reaction with dangling bonds and of the H's loss, with zero-point terms, HSE06 was 0.35 eV off on average (16% of their size). That missed our marks, but beat predicting no change between like cases. The others' mean misses were: HISS 0.36 eV (17%), r²SCAN 0.39 eV (18%). At the Si and Ge of a channel, its barriers counted from H₂ in the gas were on average 0.33 eV too low (21%), and its energies to free an H atom 0.48 eV too high (18%). Some of the measured barriers count from H₂ dissolved in the oxide, which could move that first error by 0.1 eV (6%) either way. Those are all in Si, SiGe, SiC or SiO₂, and no other material's, passivant's or step's energy was checked."], "members": [{"member": "0%: a vacancy of O, with amorphous HfO₂", "HSE06": -0.66, "HISS": -0.65, "r²SCAN": -0.52}, {"member": "50%: a vacancy of O, with amorphous Hf₀.₅Zr₀.₅O₂", "HSE06": -0.69, "HISS": -0.69, "r²SCAN": -0.6}, {"member": "100%: a vacancy of O, with amorphous ZrO₂", "HSE06": -0.63, "HISS": -0.64, "r²SCAN": -0.54}], "agreement": {"margin": 0.05, "all methods": {"on_each_member's_sign": {"agree": 3, "disagree": 0}, "on_each_pair's_order": {"agree": 0, "disagree": 0, "too_close_to_tell": 3}}, "HISS against HSE06": {"on_each_member's_sign": {"agree": 3, "disagree": 0}, "on_each_pair's_order": {"agree": 0, "disagree": 0, "too_close_to_tell": 3}, "mean_difference": 0.0, "mean_absolute_difference_as_percent_of_the_mean_size": 1.0, "mean_absolute_difference_in_changes_between_members_as_percent_of_their_mean_size": null}, "r²SCAN against HSE06": {"on_each_member's_sign": {"agree": 3, "disagree": 0}, "on_each_pair's_order": {"agree": 1, "disagree": 0, "too_close_to_tell": 2}, "mean_difference": 0.107, "mean_absolute_difference_as_percent_of_the_mean_size": 16.2, "mean_absolute_difference_in_changes_between_members_as_percent_of_their_mean_size": null}}}]}